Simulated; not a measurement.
{"formula": "Ca3Ag2InAl6", "space_group": "R-3m", "property": "electric field gradients and quadrupole couplings", "method": {"name": "r²SCAN", "program": "dft", "known_error": "In our tests on 74 crystals, 83 quadrupole couplings of various elements lay typically 10% from the measured ones, and within 25% four times in five, though small ones can be far off."}, "notes": ["The gradients are for atoms at rest. Vzz is the tensor's principal value of largest size. A coupling is the size of eQVzz/h, for the isotope's tabulated quadrupole moment Q (Stone, IAEA, INDC(NDS)-0833, 2021). A site's number counts its element's sites in the structure's order.", "Spin–orbit coupling is left out, which can move the gradients at and beside In. In our tests it moved some heavy elements' by next to nothing, and Bi's in Bi₂Se₃ by over half."], "caution": "Some of these results are doubtful; see the notes after them.", "values": {"sites": {"Ca1": {"Vzz_1e21_V_per_m2": 1.34, "asymmetry": 0.0, "isotope": "43Ca", "quadrupole_coupling_size_MHz": 1.32, "highest_NQR_line_MHz": 0.283}, "Ca2": {"Vzz_1e21_V_per_m2": -0.1, "asymmetry": 0.0, "isotope": "43Ca", "quadrupole_coupling_size_MHz": 0.101, "highest_NQR_line_MHz": 0.022}, "Ag": {"Vzz_1e21_V_per_m2": -4.74, "asymmetry": 0.0}, "In": {"Vzz_1e21_V_per_m2": 2.83, "asymmetry": 0.0, "isotope": "115In", "quadrupole_coupling_size_MHz": 52.7, "highest_NQR_line_MHz": 8.79}, "Al": {"Vzz_1e21_V_per_m2": 0.78, "asymmetry": 0.25, "Vzz_axis": "at 77° to its shortest bond (to Ag)", "isotope": "27Al", "quadrupole_coupling_size_MHz": 2.75, "highest_NQR_line_MHz": 0.815}}}, "structure": {"cell": {"a": 5.637, "c": 27.24}, "sites": [["Ca", "3a", 0, 0, 0], ["Ca", "6c", 0, 0, 0.1422], ["Ag", "6c", 0, 0, 0.3363], ["In", "3b", 0, 0, 0.5], ["Al", "18h", 0.1618, 0.8382, 0.2536]], "relaxed_in": "r²SCAN", "starting_structure": "a calculated one, made by putting other elements into a structure from the Materials Project or the Crystallography Open Database and relaxing it with the learned potential PET-OMat"}, "ground_state": {"method": "r²SCAN", "program": "dft", "energy_above_hull_meV_per_atom": 30, "magnetic_order": "none"}, "notes_on_the_results": {"notes": ["By Löwdin's projections, Al's p orbital along the axis of Vzz holds 0.71 electrons, and the two across it 0.87 each on average. These counts move charge from anions to cations, so they compare only between sites with like neighbours, and to about 0.03 electron. In our tests an imbalance of under 0.2 electron followed the gradient poorly.", "At Ca1, Ca2, Ag and In, a coarser mesh of k-points may change the gradient by up to a quarter, or by 0.04 × 10²¹ V/m² where it is small."]}, "run_times": {"this_property": ["r²SCAN single point with electric field gradients (12 atoms, 864 k-points): 12 s on 16 vCPUs (AMD EPYC).", "r²SCAN single point with electric field gradients (12 atoms, 392 k-points): 17 s on 4 vCPUs (AMD EPYC).", "r²SCAN single point (12 atoms, 392 k-points): 20 s on 4 vCPUs (AMD EPYC).", "Together these used 5.7 vCPU-minutes."]}}